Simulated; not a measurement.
{"compound": "Cr(C10H15N)(CO)3", "formula": "C13H15CrNO3", "g_per_mol": 285.3, "ligands_with_charges_guessed_from_their_bond_lengths": {"C10H15N": "CC(c1ccccc1)N(C)C, bound by 6 C", "CO": "[C-]#[O+], bound by 1 C"}, "crystal": "The start is a measured structure (at 110 K, Braun et al., 2005, doi:10.1107/S160053680501007X; COD 2205644). As it's used here, it's in P2_12_12_1 and is made of molecules, with 4 C13H15CrNO3 in a primitive cell.", "method": "Plane-wave PAW DFT in VASP 6.6.1, at 520 eV, without spin–orbit coupling. rev-vdW-DF2 relaxed the crystal, with its cell and in its starting symmetry unless a mode at Γ proved clearly unstable, and the free molecule. r²SCAN-D4, r²SCAN+rVV10 and, in all but the dearest crystals, PBE0-D4 are single points on those structures. The compound is taken to stay this crystal and to evaporate whole: melting, other crystal forms, the loss of a ligand and decomposition weren't calculated, so a value doesn't show that it can be sublimed. Each molecule is in a cube that keeps it over 9 Å from its images, with a dipole correction. The crystal's k-mesh is 2×2×2 for its energies, in a primitive cell of 10.6×10.8×11.4 Å, and repeats over at least 10.5 Å for its relaxation. PBE0's exact exchange is cut off at 7 Å in both phases. No larger or smaller molecule was tried in the vapour. Every method shares rev-vdW-DF2's harmonic vibrations. The crystal has no thermal expansion or disorder, which overstates the entropy of sublimation and the pressure. The gas is ideal, with one conformer and any mirror image. Above its melting point the real pressure is the liquid's, which is lower. The vibrations come from finite differences, of 0.007 Å in the gas and 0.007 Å in the crystal, in a cell of 132 atoms at one k-point, with Phonopy and no dipole–dipole correction. Imaginary modes count as real, and none as under 8 cm⁻¹. By our own approximation, each group that can turn has a weak further spring, so that its entropy tends to a free rotor's and doesn't grow without limit.", "known_errors": ["In a check against measurements, rev-vdW-DF2 met our marks for enthalpies and temperatures, but missed our mark for changes between like compounds. They're mostly halides, carbonyls, cyclopentadienyls and β-diketonates, with no amide or alkoxide. Some vibrations, single points and gases' shapes were redone after its first scores.", "On 69 measured crystals the enthalpy's mean error was 13% in rev-vdW-DF2, 13% in r²SCAN-D4, 19% in r²SCAN+rVV10 and 11% in PBE0-D4, with biases of +8%, +3%, +17% and +3%. Part of that is the measurements', as two of one compound differ by 13% on average, in the 39 that have several. In rev-vdW-DF2 the change between 92 like pairs was off by 14 kJ/mol (81% of its mean size), with the right sign in 40 of the 53 changes of 10 kJ/mol or more.", "On 29, the kelvins at which a measured pressure is reached were off by 8%, 12%, 8% and 12%, in that order of methods, and the pressures by a mean 1.0, 1.6, 1.0 and 1.7 powers of ten. For the 16 metal-organics, hypothetical packings included, log10 of the calculated pressure over the measured one averaged +1.2, +1.9, +0.1 and +2.4, and 9 M(acac)3's entropies of sublimation were 12 to 20% too high, which r²SCAN+rVV10's high enthalpies offset.", "Hypothetical packings were off by 24% in 25 enthalpies and 15% in 6 temperatures, in rev-vdW-DF2. The worst temperature, ZrBr4's, was off by -44%.", "A second DFT program, our DFT code, repeated 44 early crystals' static energies on the same structures. It differed by a mean 1.5% in r²SCAN+rVV10, but was always lower in rev-vdW-DF2: by 4 to 7% for compounds with carbon, and by up to 18% for halides.", "In small crystals, 680 eV (six tested) or finer grids (five) moved the static energies by 0.6% at most. Another 3 Å on the least vacuum and the mesh's least repeat (eleven) moved them by up to 0.3%, or 2% in SbI3. A larger cell for the vibrations moved six crystals' entropies by up to 1.6%, and their lowest optical modes by up to 7%, but in 39 whose first cell had forces of over 0.04 eV/Å it moved the entropy by up to 6%, and in 17 of those a low mode by 10 to 58%. ", "For a random 30 early molecules of over 35 atoms, a longer search of the gas's shapes, from another seed, gained at most 0.6 kJ/mol (0.3% of the static energy). "], "spin": {"net_unpaired_electrons": "0", "about": "No other spin of the crystal's own molecule was calculated."}, "sublimation": [{"change": "Cr(C10H15N)(CO)3, crystal → Cr(C10H15N)(CO)3, gas", "static_energy_kJ_per_mol": {"rev-vdW-DF2": 116.4, "r²SCAN-D4": 110.1, "r²SCAN+rVV10": 123.2, "PBE0-D4": 105.7, "range": "17.5 kJ/mol, 15% of their mean size"}, "enthalpy_at_298_K_kJ_per_mol": {"rev-vdW-DF2": 110.8, "r²SCAN-D4": 104.5, "r²SCAN+rVV10": 117.6, "PBE0-D4": 100.0, "range": "17.6 kJ/mol, 16% of their mean size"}, "entropy_at_298_K_and_1_bar_J_per_mol_K": 227, "zero_point_change_kJ_per_mol": -4.1}], "vapour_pressure_over_the_crystal": {"°C": [25, 75, 125, 175], "log10_Pa": {"r²SCAN-D4": [-1.4, 1.2, 3.1, 4.6], "r²SCAN+rVV10": [-3.7, -0.8, 1.4, 3.1], "PBE0-D4": [-0.7, 1.8, 3.7, 5.1]}, "K_at_which_it_is_133_Pa_(1_Torr)": {"rev-vdW-DF2": 394, "r²SCAN-D4": 371, "r²SCAN+rVV10": 418, "PBE0-D4": 355, "range": "63 K, 16% of their mean size"}}, "parts_of_the_first_static_energy_kJ_per_mol": {"parting_the_rigid_molecules_in_rev-vdW-DF2": 120.9, "their_relaxing_in_the_gas_in_rev-vdW-DF2": -4.5, "the_D4_term_of_r²SCAN-D4": 61.2, "the_D4_term_of_PBE0-D4": 99.7}, "in_rev-vdW-DF2": {"mean_bonds_Å": {"measured": {"Cr–C": 2.092}, "relaxed_crystal": {"Cr–C": 2.09}, "gas": {"Cr–C": 2.084}}, "crystal": {"density_g_per_cm3": 1.458, "short_contacts_between_molecules_Å": {"O···H": 2.18, "N···H": 2.35, "C···H": 2.77, "Cr···O": 4.37}, "lowest_optical_modes_at_Γ_cm-1": "28 32 35 35 37 40 45 50 51 51 53 54", "space_group": "P2_12_12_1", "hall_symbol": "P 2ac 2ab", "cell_Å_and_degrees": [10.582, 10.786, 11.384, 90.0, 90.0, 90.0], "fractional_sites": "Cr 0.5821 0.6525 0.4041; O 0.5568 0.9158 0.4862; O 0.6931 0.5927 0.6383; O 0.8436 0.7031 0.3134; N 0.3976 0.2867 0.5076; C 0.5659 0.8131 0.4528; C 0.6507 0.6176 0.5454; C 0.7408 0.6852 0.3484; C 0.4110 0.1902 0.5968; C 0.2696 0.2890 0.4600; C 0.3695 0.4677 0.6497; C 0.4437 0.4089 0.5482; C 0.4844 0.6350 0.2306; C 0.5603 0.5287 0.2503; C 0.3958 0.6693 0.3171; C 0.5456 0.4570 0.3528; C 0.3797 0.5972 0.4205; C 0.4557 0.4913 0.4401; H 0.3446 0.2015 0.6715; H 0.5077 0.1905 0.6324; H 0.3932 0.0987 0.5569; H 0.2479 0.1973 0.4225; H 0.2618 0.3579 0.3889; H 0.1961 0.3106 0.5269; H 0.3746 0.4078 0.7279; H 0.2692 0.4825 0.6279; H 0.4108 0.5579 0.6738; H 0.5407 0.3915 0.5803; H 0.5005 0.6918 0.1521; H 0.6332 0.5038 0.1869; H 0.3394 0.7533 0.3064; H 0.6073 0.3778 0.3691; H 0.3123 0.6271 0.4870"}, "gas": {"Cr(C10H15N)(CO)3": {"search": "The learned potential OrbMol-v2 relaxed 40 shaken starts, with any groups turned, and no other isomer tried. DFT relaxed the shape that it has in the crystal's start, and the potential's lowest. They ended within 0.3 kJ/mol. One ring was then turned halfway to its next atom and it was relaxed again, which gained under 0.3 kJ/mol, if anything.", "ligand_atoms_at_bonding_distance": "Cr has 9 C", "dipole_D": 6.19, "symmetry_within_0.3_Å": {"symmetry_number": 1, "is_chiral": true}, "lowest_modes_cm-1": "21 32 58 77 80 82 91 117 125 175 219 240", "structure_Å": "Cr 0.822 0.532 -0.594; O 3.353 2.118 -0.909; O -0.300 1.946 -2.992; O -0.299 2.706 1.144; N -1.949 -1.775 2.183; C 2.364 1.504 -0.785; C 0.144 1.403 -2.055; C 0.152 1.870 0.458; C -2.844 -1.470 3.288; C -2.272 -3.053 1.563; C -3.030 -0.336 0.379; C -1.797 -0.656 1.233; C 1.919 -1.348 -0.969; C 1.928 -1.087 0.431; C 0.694 -1.392 -1.659; C 0.718 -0.874 1.113; C -0.529 -1.169 -0.963; C -0.533 -0.903 0.423; H -3.914 -1.398 2.990; H -2.551 -0.518 3.754; H -2.765 -2.264 4.046; H -2.180 -3.850 2.317; H -1.564 -3.272 0.750; H -3.305 -3.100 1.151; H -3.322 -1.177 -0.268; H -2.839 0.541 -0.257; H -3.887 -0.099 1.025; H -1.593 0.228 1.864; H 2.858 -1.468 -1.509; H 2.876 -1.007 0.964; H 0.680 -1.548 -2.738; H 0.720 -0.646 2.180; H -1.464 -1.157 -1.523"}}}, "run_times": ["r²SCAN single point on a molecule, to choose its spin, in VASP (33 atoms): 66 s on 16 vCPUs (AMD EPYC).", "rev-vdW-DF2 relaxation of a crystal and its cell in VASP (132 atoms): 1,598 s on 16 vCPUs (AMD EPYC).", "rev-vdW-DF2 force constants of a crystal by finite differences in VASP, 2 runs (132 atoms): 3,928 to 4,256 s each on 16 vCPUs (AMD EPYC).", "phonons and free energies from the force constants, in Phonopy (132 atoms): 7 s on 4 vCPUs (AMD EPYC).", "single points on a crystal, up to r²SCAN+rVV10, in VASP (132 atoms): 1,705 s on 16 vCPUs (Intel Xeon).", "single points on a crystal, up to PBE0, in VASP (132 atoms): 3,336 s on 32 vCPUs (AMD EPYC).", "rev-vdW-DF2 single point on a molecule in its crystal's shape, in VASP (33 atoms): 303 s on 16 vCPUs (AMD EPYC).", "a search of a molecule's shapes, with the learned potential OrbMol-v2 (33 atoms): 207 s on 8 vCPUs (AMD EPYC).", "rev-vdW-DF2 relaxation of a molecule in VASP, 3 runs (33 atoms): 1,606 to 2,659 s each on 16 vCPUs (AMD EPYC, Intel Xeon).", "rev-vdW-DF2 force constants of a molecule by finite differences in VASP, 4 runs (33 atoms): 1,895 to 2,371 s each on 16 vCPUs (AMD EPYC).", "single points on a molecule, up to r²SCAN+rVV10, in VASP (33 atoms): 602 s on 16 vCPUs (AMD EPYC).", "single points on a molecule, up to PBE0, in VASP (33 atoms): 293 s on 16 vCPUs (AMD EPYC)."]}